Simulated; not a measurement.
{"step": "CCN* → CN* + C*", "face": "γ-TiAl(110)", "about": "Part of a survey of atoms and small clusters of C, B, Si and P, some with N or O, which a precursor or co-reactant might leave in the thermal atomic layer deposition of TiAl on itself. The slab was cut from the crystal at rev-vdW-DF2's lattice (a = 2.808, c = 4.064 Å), and is 8.4 Å thick, with its lowest 57% of atoms held and Al outermost. Its indices are those of the usual four-atom cell, whose a is √2 times that one. In rev-vdW-DF2 it had the lowest surface energy, by only 1 to 3%, of 8 endings of 5 low-index faces that aren't polar, each in its smallest cell, at chemical potentials midway between those of the film's equilibria with its two neighbouring solids. In rev-vdW-DF2's tests of this slab with Cl, CO and an adatom, a finer k-mesh than the energies' moved an energy of adsorption by up to 0.02 eV (1.3%), a wider cell (where the site was the same) by 0.02 eV (1.4%), and more held layers by 0.09 eV (6.0%), where the percentages are of those energies' mean size. The film is taken to be this form of the crystal, though it may grow in another, or be amorphous. The clean slab has no moment in rev-vdW-DF2, but r²SCAN+rVV10 has a magnetic state that is 5 meV an atom lower, which isn't used.", "method": "Plane-wave PAW DFT in our DFT code. rev-vdW-DF2 made the structures and vibrations, from starts that learned potentials proposed, and r²SCAN+rVV10, optB88-vdW and RPBE are single points on those structures. optB88-vdW is close kin to rev-vdW-DF2, so their agreement shows little, and RPBE has no dispersion, so it binds large fragments too weakly. A star marks what is adsorbed. Each fragment is alone in its cell on a clean face, where a film that grows is crowded and rough. Energies are electronic, with no zero-point energy unless they say so. The slab is Al48Ti36, with its lowest 48 atoms held, in a cell of 1.37 nm² by 22.5 Å, with a dipole correction. Its k-mesh is 2×2 shifted for structures and 3×3 for energies, which are extrapolated from a Gaussian smearing of 0.2 eV. Each energy had a search for lower electronic states. rev-vdW-DF2's also tested for a magnet, and the other methods have spin only where it found one. Wavenumbers are with the slab held still, so by the reduced mass the stretch of a bond to one of its atoms is too low, by up to about half where that atom is much the lighter. Reactants and products are each at their lowest found, and apart, from runs that aren't among those timed here. Atoms count as bonded within 1.22 times the sum of their covalent radii plus 0.1 Å, and hollows of different stacking aren't told apart.", "search": "The learned potential PET-MAD began 18 scans and 40 guesses with the bonds half made, and refined the lowest, which it also tried at 24 other places. Another learned potential climbed from 32 copies of the lowest tops. DFT tried 3 of the lowest paths, and a lower one may exist. Moves between sites and conformers are taken to be faster than the step. One calculator jumped between all these structures, which is the likely cause of any warning on its trajectory's energy.", "known_errors": ["Against 15 barriers of small molecules on Ru, Rh, Ir and NiAl, derived from measurements (three are those of functionals that match molecular beams, one of them RPBE), the mean absolute error was 0.41 eV (46% of the mean size) in rev-vdW-DF2, 0.50 (55%) in r²SCAN+rVV10, 0.35 (39%) in optB88-vdW and 0.16 (18%) in RPBE. On average rev-vdW-DF2 put the 7 from the gas 0.56 eV (77%) too low, the 5 splittings on the surface 0.29 eV (31%) too low and the 3 recombinations 0.28 eV (22%) too high. In rev-vdW-DF2, 29 differences between them of over 0.2 eV (0.87 on average) were 58% off, and 86% had the right sign. So rev-vdW-DF2 missed our pass mark (0.2 eV and 25%, with differences under 50% off and 85% right in sign). RPBE met it. Trends between faces are barely tested. No measured case had a halogen, a precursor or a large ligand, or was on Mo or a silicide.", "No measured case had B, Si, P, a bare cluster or a C–C scission, and the error in an energy of formation grows with each atom.", "A random 162 steps were searched again on PET-MAD alone, about three times as hard and from another seed. In rev-vdW-DF2 its top was over 0.1 eV lower (about 14% of a typical barrier) in 24, and that much higher in 11. Only 10 of the lower ones were converged saddles that lead to the products, and those were at most 0.5 eV lower.", "As a test of the program alone, VASP made r²SCAN+rVV10 single points on the same structures for 1099 steps of smaller fragments without spin. Its barriers differed from our DFT code's by a mean 0.004 eV (0.6% of their mean size), and by at most 0.03."], "outcome": "The top is a saddle that was converged on DFT's forces, with a negative curvature along its mode. DFT relaxations from its two sides gave the structures before and after it. Those could stop at 0.05 eV/Å, so either may be a shelf and no true minimum.", "top_above_the_reactants_eV": {"rev-vdW-DF2": 1.11, "r²SCAN+rVV10": 1.2, "optB88-vdW": 1.03, "RPBE": 1.17, "range": "0.17 eV, 15% of their mean size (0.17 eV without RPBE)"}, "reaction_energy_eV": {"rev-vdW-DF2": 0.19, "r²SCAN+rVV10": 0.16, "optB88-vdW": 0.08, "RPBE": 0.25, "range": "0.17 eV, 100% of their mean size (0.11 eV without RPBE)", "signs": "agree"}, "rates": {"about": "By transition-state theory, at kT/h over the highest in free energy of the top and the two sides, with no tunnelling, diffusion or count of equivalent paths. Where two fragments meet, a constant is per site, and is to be multiplied by both coverages. The adsorbate's atoms vibrate harmonically on a rigid slab, with imaginary modes and those under 50 cm⁻¹ raised to that, which understates the entropy of what is loosely bound.", "°C": [200, 300, 400], "forward": {"rev-vdW-DF2_zero_point_change_to_the_top_eV": -0.04, "rev-vdW-DF2_prefactor_over_the_top_at_300_°C_per_s": "1.1e+13", "log10_rate_constant_per_s": {"rev-vdW-DF2": [1.6, 3.7, 5.1], "r²SCAN+rVV10": [0.7, 2.9, 4.5], "optB88-vdW": [2.5, 4.4, 5.8], "RPBE": [1.0, 3.1, 4.7], "range": [1.8, 1.5, 1.3], "range_without_RPBE": [1.8, 1.5, 1.3]}}, "backward": {"rev-vdW-DF2_zero_point_change_to_the_top_eV": -0.03, "rev-vdW-DF2_prefactor_over_the_top_at_300_°C_per_s": "4.5e+12", "log10_rate_constant_per_s": {"rev-vdW-DF2": [3.1, 4.8, 6.0], "r²SCAN+rVV10": [1.9, 3.8, 5.1], "optB88-vdW": [2.9, 4.6, 5.8], "RPBE": [3.1, 4.8, 6.0], "range": [1.2, 1.0, 0.9], "range_without_RPBE": [1.2, 1.0, 0.9]}}}, "in_rev-vdW-DF2": {"apart": {"CCN*": "C to 2 Al and 2 Ti; C to 2 Al and 1 Ti; N to 2 Al and 2 Ti", "C*": "C to 2 Al and 2 Ti", "CN*": "C to 1 Al and 2 Ti; N to 1 Al and 2 Ti"}, "along_the_path": {"before": {"eV_against_the_top_on_the_structures_mesh": -1.12, "parting_C1–C2_Å": 1.43, "bonded": "C to 2 Al and 2 Ti; C to 2 Al and 1 Ti; N to 2 Al and 2 Ti"}, "top": {"eV_against_the_top_on_the_structures_mesh": 0.0, "parting_C1–C2_Å": 2.16, "bonded": "C to 2 Al and 2 Ti; C to 1 Al and 2 Ti; N to 1 Al and 2 Ti"}, "after": {"eV_against_the_top_on_the_structures_mesh": -1.04, "parting_C1–C2_Å": 3.54, "bonded": "C to 2 Al and 2 Ti (×2); N to 1 Al and 2 Ti"}}, "at_the_top": {"bonds_to_the_slab_Å": {"C1–Al(s)": [2.03, 2.06], "C1–Ti(s)": [2.06, 2.11], "C2–Al(s)": [1.96], "C2–Ti(s)": [2.16, 2.63], "N3–Al(s)": [1.85], "N3–Ti(s)": [2.08, 2.31]}, "own_bonds_Å": {"C2–N3": 1.29}, "bader_charge_e": -3.93, "bader_charges_e": {"C1": -1.96, "C2": -0.26, "N3": -1.7}, "work_function_eV": {"clean": 4.29, "with_it": 4.26}, "d_band_centre_of_the_bonded_atoms_when_clean_eV": 1.13, "largest_move_of_a_slab_atom_Å": 0.45, "wavenumbers_cm-1": "375i 255 321 390 410 495 524 573 1380", "structure_Å": "C1 0.00 0.00 0.16; C2 -0.47 -2.09 0.47; N3 0.64 -2.74 0.30; Ti(s) 0.02 1.50 -1.24; Ti(s) 0.13 -1.33 -1.46; Al(s) 2.05 0.16 0.14; Al(s) -2.02 0.19 0.12; Ti(s) 0.04 -4.05 -1.22; Al(s) -2.35 -2.59 0.21; Al(s) 2.48 -2.68 0.19"}}, "run_times": ["a search for a fragment's poses with the learned potential PET-MAD (87 atoms): 453 s on 16 vCPUs (AMD EPYC).", "a search for a step's saddles with the learned potential PET-MAD (87 atoms): 398 s on 16 vCPUs (AMD EPYC).", "rev-vdW-DF2 search for a saddle and its ends in our DFT code, with the learned potential PET-MAD choosing the steps, 2 runs (87 atoms): 578 to 810 s each on 16 vCPUs (AMD EPYC, Intel Xeon).", "rev-vdW-DF2 relaxation of a slab in our DFT code (84 atoms): 24 s on 16 vCPUs (AMD EPYC).", "rev-vdW-DF2 single point on a slab in our DFT code, with a search for lower electronic states, 3 runs (84 to 87 atoms): 16 to 1,067 s each on 16 vCPUs (AMD EPYC, Intel Xeon).", "r²SCAN+rVV10 single point on a slab in our DFT code, with a search for lower electronic states, 2 runs (84 to 87 atoms): 80 to 253 s each on 16 vCPUs (AMD EPYC, Intel Xeon).", "optB88-vdW single point on a slab in our DFT code, with a search for lower electronic states, 2 runs (84 to 87 atoms): 35 to 52 s each on 16 vCPUs (AMD EPYC).", "RPBE single point on a slab in our DFT code, with a search for lower electronic states, 2 runs (84 to 87 atoms): 23 to 28 s each on 16 vCPUs (AMD EPYC).", "searches for saddles and their ends with a learned potential, and not DFT (87 atoms): 23 s on one shared H100.", "rev-vdW-DF2 force constants of an adsorbate by finite differences in our DFT code (87 atoms): 591 s on 16 vCPUs (Intel Xeon)."]}